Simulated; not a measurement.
{"formula": "TiNi2Ga5", "space_group": "I4/mmm", "property": "electric field gradients and quadrupole couplings", "method": {"name": "r²SCAN", "program": "our DFT code", "known_error": "In our tests on 74 crystals, 83 quadrupole couplings of various elements lay typically 10% from the measured ones, and within 25% four times in five, though small ones can be far off."}, "notes": ["The gradients are for atoms at rest. Vzz is the tensor's principal value of largest size. A coupling is the size of eQVzz/h, for the isotope's tabulated quadrupole moment Q (Stone, IAEA, INDC(NDS)-0833, 2021). A site's number counts its element's sites in the structure's order.", "The gradient at Ni is less sure than the known error says. In our repeats of gradients over 0.3 × 10²¹ V/m² that passed our other checks, our DFT code's and VASP's sizes differed by over a quarter at 17 of 48 sites of Ni and 12 of 44 of Ir, against 4% of all others."], "caution": "Some of these results are doubtful; see the notes after them.", "values": {"sites": {"Ti": {"Vzz_1e21_V_per_m2": -0.96, "asymmetry": 0.0, "isotope": "49Ti", "quadrupole_coupling_size_MHz": 5.74, "highest_NQR_line_MHz": 1.23}, "Ni": {"Vzz_1e21_V_per_m2": 0.57, "asymmetry": 0.0, "isotope": "61Ni", "quadrupole_coupling_size_MHz": 2.25, "highest_NQR_line_MHz": 1.12}, "Ga1": {"Vzz_1e21_V_per_m2": 7.86, "asymmetry": 0.0, "Vzz_axis": "along c", "isotope": "69Ga", "quadrupole_coupling_size_MHz": 32.5, "highest_NQR_line_MHz": 16.2}, "Ga2": {"Vzz_1e21_V_per_m2": 5.19, "asymmetry": 0.3, "Vzz_axis": "at right angles to c", "isotope": "69Ga", "quadrupole_coupling_size_MHz": 21.5, "highest_NQR_line_MHz": 10.9}}}, "structure": {"cell": {"a": 3.886, "c": 14.481}, "sites": [["Ti", "2a", 0, 0, 0], ["Ni", "4e", 0, 0, 0.2396], ["Ga", "2b", 0, 0, 0.5], ["Ga", "8g", 0, 0.5, 0.1417]], "relaxed_in": "r²SCAN", "starting_structure": "a guess, made by putting other elements into a structure that a learned potential had relaxed, and scaling its cell"}, "ground_state": {"method": "r²SCAN", "program": "our DFT code", "energy_above_hull_meV_per_atom": 54, "magnetic_order": "none"}, "notes_on_the_results": {"notes": ["By Löwdin's projections, Ga1's p orbital along the axis of Vzz holds 0.59 electrons, and the two across it 0.78 each on average; Ga2's p orbital along the axis of Vzz holds 0.71 electrons, and the two across it 0.82 each on average. These counts move charge from anions to cations, so they compare only between sites with like neighbours, and to about 0.03 electron. In our tests an imbalance of under 0.2 electron followed the gradient poorly.", "At Ti and Ni, a coarser mesh of k-points may change the gradient by up to a quarter, or by 0.04 × 10²¹ V/m² where it is small."]}, "run_times": {"this_property": ["Our DFT code, r²SCAN single point with electric field gradients (8 atoms, 3,888 k-points): 20 s on 16 vCPUs (Intel Xeon).", "Our DFT code, r²SCAN single point with electric field gradients (8 atoms, 1,728 k-points): 44 s on 4 vCPUs (Intel Xeon).", "Our DFT code, r²SCAN single point (8 atoms, 800 k-points): 36 s on 4 vCPUs (Intel Xeon).", "Together these used 11 vCPU-minutes."]}}